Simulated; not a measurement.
{"formula": "KHg2SeBr8", "space_group": "P-1", "property": "electric field gradients and quadrupole couplings", "method": {"name": "r²SCAN+rVV10", "program": "dft", "known_error": "These runs use the DFT code's usual PAW data, as the ground state did."}, "notes": ["The gradients are for atoms at rest. Vzz is the tensor's principal value of largest size. A coupling is the size of eQVzz/h, for the isotope's tabulated quadrupole moment Q (Stone, IAEA, INDC(NDS)-0833, 2021). A site's number counts its element's sites in the structure's order.", "Spin–orbit coupling is left out, which can move the gradients at and beside Hg. In our tests it moved some heavy elements' by next to nothing, and Bi's in Bi₂Se₃ by over half.", "We haven't compared a gradient at Hg with measurement, so the known error doesn't cover it.", "The gradients are those of the magnetic state, whose order, uneven filling of the orbitals or slight distortion can give a site a gradient or an asymmetry that the structure's symmetry forbids. Where it makes a site's atoms differ, the largest is given. An NQR line leaves out the hyperfine field of that order, which would split it.", "The remaining notes are on the crystal's structure and ground state.", "Where the moments lie on non-metals, the gap in r²SCAN+rVV10 can be far narrower than a hybrid functional's.", "r²SCAN+rVV10 can choose the wrong magnetic order, or give one to a crystal that really has none."], "caution": "The crystal's structure or ground state is in some doubt; see the notes after the results.", "values": {"sites": {"K": {"Vzz_1e21_V_per_m2": -2.22, "asymmetry": 0.47, "isotope": "39K", "quadrupole_coupling_size_MHz": 3.24, "highest_NQR_line_MHz": 1.68}, "Hg": {"Vzz_1e21_V_per_m2": -50.7, "asymmetry": 0.07, "Vzz_axis": "towards a neighbouring Br", "isotope": "201Hg", "quadrupole_coupling_size_MHz": 474, "highest_NQR_line_MHz": 237}, "Se": {"Vzz_1e21_V_per_m2": -46.2, "asymmetry": 0.07}, "Br1": {"Vzz_1e21_V_per_m2": 43.9, "asymmetry": 0.23, "isotope": "79Br", "quadrupole_coupling_size_MHz": 327, "highest_NQR_line_MHz": 165}, "Br2": {"Vzz_1e21_V_per_m2": 40.6, "asymmetry": 0.22, "isotope": "79Br", "quadrupole_coupling_size_MHz": 303, "highest_NQR_line_MHz": 153}, "Br3": {"Vzz_1e21_V_per_m2": 46.5, "asymmetry": 0.43, "isotope": "79Br", "quadrupole_coupling_size_MHz": 347, "highest_NQR_line_MHz": 179}, "Br4": {"Vzz_1e21_V_per_m2": 48.5, "asymmetry": 0.19, "isotope": "79Br", "quadrupole_coupling_size_MHz": 362, "highest_NQR_line_MHz": 182}}}, "structure": {"cell": {"a": 6.741, "b": 7.38, "c": 8.603, "alpha": 83.03, "beta": 69.58, "gamma": 88}, "sites": [["K", "1a", 0, 0, 0], ["Hg", "2i", 0.5163, 0.4869, 0.7385], ["Se", "1b", 0, 0, 0.5], ["Br", "2i", 0.2285, 0.8489, 0.6585], ["Br", "2i", 0.2844, 0.9042, 0.2345], ["Br", "2i", 0.2302, 0.3768, 0.5293], ["Br", "2i", 0.2451, 0.3877, 1.0114]], "relaxed_in": "r²SCAN+rVV10", "starting_structure": "a calculated one from the Alexandria database"}, "ground_state": {"method": "r²SCAN+rVV10", "program": "dft", "energy_above_hull_meV_per_atom": 85, "magnetic_order": "antiferromagnetic"}, "notes_on_the_results": {"notes": ["The remaining notes are on the crystal's structure and ground state.", "The crystal's relaxation moved far from the starting structure."]}, "run_times": {"this_property": ["r²SCAN+rVV10 single point with electric field gradients (24 atoms, 60 k-points, spin-polarised): 49 s on 16 vCPUs (Intel Xeon)."]}}